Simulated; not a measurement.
{"formula": "Ba3Pt2Au3", "space_group": "Cmcm", "property": "Mössbauer parameters", "of": {"nucleus": "197Au"}, "method": {"name": "r²SCAN", "program": "dft", "known_error": "Those of linear gold(I) were 11 to 38% too small, and those of square-planar gold(III) up to 1.9 mm/s off, most of all where the measured one is near zero."}, "notes": ["Spin–orbit coupling is left out, which can move the gradients at and beside Pt and Au. In our tests it moved some heavy elements' by next to nothing, and Bi's in Bi₂Se₃ by over half.", "The line was fitted to shifts from −1.47 to +2.45 mm/s, so one outside that range may be further off."], "structure": {"cell": {"a": 4.619, "b": 11.734, "c": 17.065}, "sites": [["Ba", "4c", 0, 0.0925, 0.25], ["Ba", "8f", 0, 0.3684, 0.0876], ["Pt", "8f", 0, 0.3353, 0.6186], ["Au", "4c", 0, 0.8044, 0.25], ["Au", "8f", 0, 0.0833, 0.056]], "relaxed_in": "r²SCAN", "starting_structure": "a calculated one from the Alexandria database"}, "values": {"sites": {"Au1": {"isomer_shift_mm_per_s": null, "quadrupole_splitting_mm_per_s": -2.82, "Vzz_1e21_V_per_m2": -24.5, "asymmetry": 0.73, "Vzz_axis": "along c"}, "Au2": {"isomer_shift_mm_per_s": null, "quadrupole_splitting_mm_per_s": 3.85, "Vzz_1e21_V_per_m2": 35.9, "asymmetry": 0.23, "Vzz_axis": "at 88° to its shortest bond (to Pt)"}}}, "ground_state": {"method": "r²SCAN", "program": "dft", "energy_above_hull_meV_per_atom": 57, "magnetic_order": "none"}, "notes_on_the_results": {"notes": ["The parameters are for atoms at rest. Velocities are for the γ ray of 77.3 keV. The splitting has the sign of eQVzz, for the ground level's tabulated quadrupole moment Q of +547 mb (Stone, IAEA, INDC(NDS)-0833, 2021). A site's number counts its element's sites in the structure's order.", "At Au1 the isomer shift comes out as +5.79 mm/s.", "At Au2 the isomer shift comes out as +5.35 mm/s.", "By Löwdin's projections in the DFT code, Au1's d orbitals hold 9.73 electrons, and dxy + dx²−y² − (dxz + dyz)/2 − dz² is +0.01, with z along the axis of Vzz; Au2's d orbitals hold 9.70 electrons, and dxy + dx²−y² − (dxz + dyz)/2 − dz² is −0.01, with z along the axis of Vzz. These counts move charge from anions to cations, so they compare only between sites with like neighbours, and to about 0.03 electron. A positive imbalance makes Vzz more positive, but uneven p orbitals, which aren't counted, often outweigh it.", "The isomer shift is against a source in Pt, from the density at the nucleus by a straight line that is fitted to the measured shifts of 12 sites. It misses those by nearly a fifth of their range, so the shift isn't given as a value."]}, "run_times": {"this_property": ["r²SCAN single point with electric field gradients (16 atoms, 480 k-points): 2.9 min on 4 vCPUs (Intel Xeon).", "r²SCAN single point with electric field gradients on a coarser k-mesh as a check (16 atoms, 216 k-points): 3.1 min on 4 vCPUs (Intel Xeon).", "r²SCAN single point (16 atoms, 216 k-points): 17 s on 16 vCPUs (AMD EPYC).", "Together these used 28 vCPU-minutes."]}}